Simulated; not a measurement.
{"formula": "Hf2VGe2", "space_group": "P4/mbm", "property": "orbital make-up of the electronic states", "method": {"name": "r²SCAN, with Löwdin's projections of the states", "program": "our DFT code", "known_error": "In our tests on 61 crystals, our DFT code and VASP agreed within 0.05 eV on a centre and 1 point on a share nine times in ten, but another choice of orbitals often changes a share by 10 to 60% of itself, and typically moves a centre by 0.1 eV, or by 0.3 for an early metal's d and 0.7 for a metal's p."}, "notes": ["Our DFT code projects the states on free atoms' orbitals, made orthogonal by Löwdin's method, and our own script averages over energy, so counts and shares are approximate.", "A shell's centre is the mean energy of the middle 80% of its filled states, over all its element's atoms, and its marks are the means around their 10% and 90% points. Its count includes its share of the bonds, so a formally empty shell has one too.", "Energies are from the Fermi level, and states are counted down to −17 eV. A shell may have gaps between its marks, so its centre is a mean and needn't be a level. Weight in a distant band can pull a mark far out, and the centre too.", "Densities of states are of both spins, and are converged to about 5%, except beside narrow peaks and in dips. Those at the Fermi level are averaged over about 0.1 eV, so beside a steep edge they take in its tail.", "The rest of the states lies in shells that aren't named, such as most elements' outer s, or in no orbital, as between the atoms. Most metals' empty p shells aren't projected on, so their neighbours' counts and shares take in part of that weight.", "These states are calculated without spin–orbit coupling, which would split Hf 5d.", "The remaining notes are on the crystal's structure and ground state.", "r²SCAN can give a metal moments that are too large, or that the real one lacks, and can choose the wrong order."], "structure": {"cell": {"a": 6.745, "c": 3.808}, "sites": [["Hf", "4g", 0.1717, 0.6717, 0], ["V", "2b", 0, 0, 0.5], ["Ge", "4h", 0.3661, 0.8661, 0.5]], "relaxed_in": "r²SCAN", "starting_structure": "a calculated one from the Alexandria database"}, "values": {"filled_shells": {"Hf 5d": {"electrons_per_atom": 3.2, "centre_eV": -2.63, "lower_mark_eV": -7.3, "upper_mark_eV": -0.7}, "V 3d": {"electrons_per_atom": 3.9, "centre_eV": -1.51, "lower_mark_eV": -3.6, "upper_mark_eV": -0.4}, "Ge 4s": {"electrons_per_atom": 1.2, "centre_eV": -9.71, "lower_mark_eV": -11.6, "upper_mark_eV": -6.3}, "Ge 4p": {"electrons_per_atom": 3.0, "centre_eV": -3.7, "lower_mark_eV": -6.7, "upper_mark_eV": -1.7}}, "states_at_the_fermi_level_per_eV_per_atom": 0.48, "mean_states_per_eV_per_atom_in_ranges_from_the_fermi_level": {"−1.5 to 0 eV": 0.64, "−0.3 to 0 eV": 0.47, "0 to 0.3 eV": 0.5, "0 to 1.5 eV": 0.64}, "shares_at_the_fermi_level_percent": {"Hf 5d": 45, "V 3d": 44, "Ge 4p": 6, "Ge 4s": 1, "the rest": 5}, "states_at_the_fermi_level_per_eV_per_atom_of_its_element": {"Hf 5d": 0.53, "V 3d": 1.05, "Ge 4s": 0.007, "Ge 4p": 0.068}}, "ground_state": {"method": "r²SCAN", "program": "our DFT code", "energy_above_hull_meV_per_atom": 47, "magnetic_order": "antiferromagnetic"}, "notes_on_the_results": {"notes": ["Within 1.5 eV of the Fermi level the density of states, per eV and atom and averaged over about 0.1 eV, is highest (1.07) at +1.35 eV. Within 1.5 eV of the Fermi level it is lowest (0.22) at −0.50 eV."]}, "run_times": {"this_property": ["Our DFT code, r²SCAN single point with density of states (20 atoms, 6×6×6 k-mesh, 11×11×11 k-mesh for the density of states, spin-polarised): 3.5 min on 16 vCPUs (AMD EPYC)."]}}